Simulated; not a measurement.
{"formula": "Cs2BaZn3F12", "space_group": "R-3m", "property": "magnetocrystalline anisotropy and orbital moments", "method": {"name": "r²SCAN with spin–orbit coupling, by second variation with a local stand-in for r²SCAN's exchange–correlation kernel in the spins' response", "program": "dft", "known_error": "On 20 ferromagnetic metals in our tests, given their measured structures and orders, it had the measured easy direction for 15 and the anisotropy constant within a factor of two for 10, but another order can reverse its sign."}, "notes": ["These values belong to the calculated collinear order, which may well not be the real one, and another order would have others.", "The finest k-mesh has 1,000 points, with 163 empty bands and a smearing of 0.1 eV.", "An element's sites are numbered as they come in the structure.", "The remaining notes are on the crystal's structure and ground state.", "Without a U, r²SCAN can turn an insulating oxide or halide with moments into a metal.", "r²SCAN can give a metal moments that are too large, or that the real one lacks, and can choose the wrong order."], "caution": "The crystal's structure or ground state is in some doubt; see the notes after the results.", "structure": {"cell": {"a": 7.602, "c": 17.664}, "sites": [["Cs", "6c", 0, 0, 0.393], ["Ba", "3a", 0, 0, 0], ["Zn", "9d", 0.5, 0, 0.5], ["F", "18h", 0.124, 0.876, 0.1486], ["F", "18h", 0.1482, 0.8518, 0.728]], "relaxed_in": "r²SCAN", "starting_structure": "a calculated one from the Alexandria database"}, "values": {"anisotropy_constant_MJ_per_m3": null}, "ground_state": {"method": "r²SCAN", "program": "dft", "energy_above_hull_meV_per_atom": 13, "magnetic_order": "ferromagnetic", "kind_of_order_is_decided_in_this_method": false}, "notes_on_the_results": {"notes": ["None of the figures below is given as a value, since it is an oxide or a halide that comes out as a metal, which is often false and then spoils the anisotropy.", "Spin–orbit coupling is added to the collinear state by second variation. In r²SCAN the spin moments within atomic spheres are Zn 0.22, F1 0.10, F2 0.13 μB. The net spin moment gives μ₀M = 0.08 T.", "The easy axis comes out as c. Spins at right angles to it, along a, cost 0.0356 meV per magnetic atom more, so K = 0.058 MJ/m³.", "Orbital moments within atomic spheres, in second variation, with the spins along c and then along a, and positive where parallel to the atom's spin: Zn 0.007 and 0.022 μB.", "The remaining notes are on the crystal's structure and ground state.", "The magnetic order is undecided, since the lowest states are too close to rank with confidence.", "The ground state's Fermi level lies about 0.3 eV below a gap of about 6.1 eV, with 2 holes between them for every 18 atoms."]}, "run_times": {"this_property": ["r²SCAN single point with force-theorem magnetic anisotropy, 2 runs (18 atoms, 5×5×5 k-mesh, spin-polarised): 67 s and 2.4 min (10×10×10 k-mesh for the non-self-consistent bands) on 16 vCPUs.", "pymatgen, Ewald sums of magnetic dipoles: 1 s on 4 vCPUs (AMD EPYC).", "Together these used 56 vCPU-minutes."]}}